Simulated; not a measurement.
{"title": "Al in place of In, by its depth in InAs(111)B-2×2", "sort": "surface segregation", "process": "epitaxy on InAs from the vapour, or its doping, pretreatment or contamination", "equation": "Al (deep) + In (shallow) → Al (shallow) + In (deep)", "surface": "InAs(111)B-2×2: one As trimer and one rest atom in each 2×2 unit. It is clean.", "series": [{"series": "surface segregation, as the crystal changes (dopant: Al; its sublattice: cation sites; face: (111)B-2×2; cover: none)", "what_changes": "the crystal", "here": "InAs"}, {"series": "surface segregation, as the face changes (dopant: Al; its sublattice: cation sites; crystal: InAs; cover: none)", "what_changes": "the face", "here": "(111)B-2×2"}, {"series": "surface segregation, as the dopant changes (its sublattice: cation sites; crystal: InAs; face: (111)B-2×2; cover: none)", "what_changes": "the dopant", "here": "Al"}], "method": {"slab": "The slab has 10 atomic layers, and was built at the bulk's r²SCAN+rVV10 lattice constants. Its lowest two layers are held, as is the underside's ending of H on three dangling bonds in four and AsH₃ on the fourth. The top's reconstruction and cover were chosen, and weren't tested against others. The dopant was relaxed from the lattice's sites. No other form, such as an interstitial, was searched for. For this record DFT relaxed all but the 45 held atoms of the slab's 150 (AlIn₅₉As₇₂H₁₈), in a periodic cell of 14.90 by 14.90 Å at 60° (1.92 nm²) that is 32.5 Å high.", "dft": "Plane-wave PAW DFT in our DFT code, with a cutoff of 510 eV (around which the plane waves fade out), a 2×2 mesh of k-points shifted from Γ by 0.5 and 0.5 of a step, Gaussian smearing of 0.02 eV and a dipole correction. Structures were converged on r²SCAN+rVV10's own forces, to 0.03 eV/Å unless a doubt says otherwise, by our optimiser, in which a learned potential only chooses the next point. Each energy is then a single point with a search for lower electronic states, magnetic ones included. The values in HSE06-D3(BJ), rev-vdW-DF2, RPBE and ωB97M-V are such single points on r²SCAN+rVV10's structures, and not those methods' own minima or saddles. RPBE has no dispersion term, so can put a state that dispersion binds, as it does a large adsorbed molecule, far too high.", "search": "Each slab was relaxed by DFT from the built lattice, with no search for rebuilt forms, so a lower form may exist."}, "known_errors": ["This sort of step missed our check against measurements. Against 6 measured segregation enthalpies on Si(001) and Ge(001), r²SCAN+rVV10 was off by 0.29 eV on average (53% of their mean size), and too low in 4. On the same structures the error was 0.30 eV (53%) in HSE06-D3(BJ), 0.26 eV (47%) in rev-vdW-DF2, 0.28 eV (51%) in RPBE. Of 9 differences over 0.3 eV between those cases, r²SCAN+rVV10 had the right sign in 8, and was off by 0.39 eV (72%) on average. The references are all one laboratory's, from growth that may not have reached equilibrium, and no compound was checked.", "On our structures, mostly of non-metals, VASP's single points repeated 133 of r²SCAN+rVV10's barriers to 0.008 eV on average (1% of their mean size), and 159 reaction energies to 0.012 eV (1%). A finer k-mesh moved such values by under 0.01 eV on average (under 1%), and by 0.17 eV at most.", "Segregation energies can depend more on the k-mesh than that average, where the dopant gives a carrier. A dopant can also give its carrier to the surface's own states, and its energy then needn't have levelled off by the deep reference's layer.", "Energies are electronic ones, extrapolated to no smearing, with no zero-point, thermal or entropy terms and no spin–orbit coupling. They hold for this slab and coverage, and the slab's size wasn't varied for this case."], "values": [{"quantity": "segregation energy to the second atomic layer", "definition": "The neutral slab's energy with the Al atom there, less that with it in the sixth atomic layer, so it's negative where the shallower site is favoured. There is one Al atom to 192 Å² of the face, so neither state is the dilute bulk's. Where a layer has several such sites, the lowest counts.", "eV": {"r²SCAN+rVV10": -0.07, "HSE06-D3(BJ)": -0.12, "rev-vdW-DF2": -0.04, "RPBE": -0.09, "ωB97M-V": -0.1}, "agreement": "The slab's 4 methods with dispersion agree on the sign, and span 0.08 eV. RPBE, without dispersion, has the same sign as r²SCAN+rVV10."}, {"quantity": "segregation energy to the fourth atomic layer", "definition": "As for the value before, at this site.", "eV": {"r²SCAN+rVV10": 0.09, "HSE06-D3(BJ)": 0.09, "rev-vdW-DF2": 0.08, "RPBE": 0.06, "ωB97M-V": 0.09}, "agreement": "The slab's 4 methods with dispersion agree on the sign, and span 0.01 eV. RPBE, without dispersion, has the same sign as r²SCAN+rVV10."}], "states": {"about": "All of these are r²SCAN+rVV10's, unless a key names another method. An atom's number is its place in the cell, and a bonded neighbour is any atom within about 1.3 times the sum of the covalent radii, which at a saddle can be a mere contact. Bader's charges are left out where their basins were doubtful, and on a slab with covalent bonds between like atoms, where their signs can mislead. Löwdin's are on another scale, and are too positive by the electrons that their orbitals miss, as their mean shows. A slab's gap and edges are those of the whole thin slab at its k-points, surface states and underside included, so they aren't the material's own. Those points omit Γ, so they can overstate even the slab's gap, and serve only to compare states. The dipole is the whole cell's, and is positive where its positive end is on top.", "each": [{"state": "Al in the second atomic layer", "formula": "AlIn₅₉As₇₂H₁₈", "forms_relaxed_by_dft": 2, "bonded_neighbours_Å": {"Al18": "As30 2.40, As4 2.47, As7 2.47, As6 2.47"}, "loewdin_charges_e": {"Al18": 0.32, "mean of all atoms": 0.02}, "gap_eV": {"r²SCAN+rVV10": 1.23, "HSE06-D3(BJ)": 1.52}, "band_edges_from_the_vacuum_eV": {"r²SCAN+rVV10": {"highest_filled": -5.37, "lowest_empty": -4.14}, "HSE06-D3(BJ)": {"highest_filled": -5.53, "lowest_empty": -4.01}}, "dipole_e_Å": -1.61, "positions_Å": "As4 8.81 2.35 23.78; As6 12.19 4.30 23.78; As7 8.81 6.25 23.78; Al18 9.93 4.30 22.77; As30 9.93 4.30 20.37"}, {"state": "Al in the fourth atomic layer", "formula": "AlIn₅₉As₇₂H₁₈", "forms_relaxed_by_dft": 2, "bonded_neighbours_Å": {"Al41": "As30 2.47, As53 2.47, As31 2.49, As27 2.49"}, "loewdin_charges_e": {"Al41": 0.36, "mean of all atoms": 0.02}, "gap_eV": {"r²SCAN+rVV10": 1.24, "HSE06-D3(BJ)": 1.53}, "band_edges_from_the_vacuum_eV": {"r²SCAN+rVV10": {"highest_filled": -5.4, "lowest_empty": -4.16}, "HSE06-D3(BJ)": {"highest_filled": -5.55, "lowest_empty": -4.02}}, "dipole_e_Å": -1.62, "positions_Å": "As27 6.28 2.29 20.59; As30 9.81 4.30 20.10; As31 6.28 6.31 20.60; Al41 7.39 4.30 19.63; As53 7.40 4.30 17.16"}, {"state": "Al in the sixth atomic layer", "formula": "AlIn₅₉As₇₂H₁₈", "forms_relaxed_by_dft": 2, "bonded_neighbours_Å": {"Al65": "As77 2.46, As55 2.47, As51 2.47, As53 2.47"}, "loewdin_charges_e": {"Al65": 0.36, "mean of all atoms": 0.02}, "gap_eV": {"r²SCAN+rVV10": 1.25, "HSE06-D3(BJ)": 1.54}, "band_edges_from_the_vacuum_eV": {"r²SCAN+rVV10": {"highest_filled": -5.41, "lowest_empty": -4.16}, "HSE06-D3(BJ)": {"highest_filled": -5.56, "lowest_empty": -4.02}}, "dipole_e_Å": -1.62, "positions_Å": "As51 3.82 2.30 16.94; As53 7.28 4.30 16.95; As55 3.82 6.31 16.94; Al65 4.97 4.30 16.07; As77 4.96 4.30 13.61"}]}, "run_times": ["r²SCAN+rVV10 relaxation in our DFT code, with the learned potential PET-MAD choosing the steps, 6 runs (150 atoms): 142 to 270 s each on 32 vCPUs (AMD EPYC).", "r²SCAN+rVV10 single point in our DFT code, with a search for lower electronic states, 6 runs (150 atoms): 196 to 406 s each on 32 vCPUs (AMD EPYC, Intel Xeon).", "rev-vdW-DF2 single point in our DFT code, with a search for lower electronic states, 3 runs (150 atoms): 172 to 336 s each on 32 vCPUs (AMD EPYC, Intel Xeon).", "RPBE single point in our DFT code, with a search for lower electronic states, 3 runs (150 atoms): 148 to 170 s each on 32 vCPUs (AMD EPYC).", "HSE06-D3(BJ) single point in our DFT code, with a search for lower electronic states, 3 runs (150 atoms): 71 to 74 s each on one H100.", "ωB97M-V single point in our DFT code, with a search for lower electronic states, 3 runs (150 atoms): 237 to 243 s each on one H100."]}